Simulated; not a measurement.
{"conductor": "Cu (fcc)", "boundary": "Σ57 (445)[1-10] symmetric tilt boundary", "disorientation_deg": 61.1, "series": ["The resistance of grain boundaries in Cu (fcc): symmetric tilt about [1-10]", "The resistance of the Σ57 (445)[1-10] symmetric tilt boundary in cubic conductors"], "method": "Landauer transmission at zero bias between two semi-infinite perfect crystals, from plane-wave PAW DFT in our DFT code, in r²SCAN, PBEsol and LAK (the meta-GGA of Lebeda, Aschebrock and Kümmel), all on one structure. The junction's potential comes from a slab of 246 atoms, with about 15 Å or more of each crystal, k-points that span 38 Å or more, a Gaussian smearing of 0.1 eV and no search for lower electronic states. Each crystal's potential comes from a bulk run of its own. The plane waves fade out smoothly around 450 eV in r²SCAN, 360 eV in PBEsol and 570 eV in LAK. The conductance per area, G, is averaged over the electrons' energies at 300 K, with the atoms at rest, and is summed over 1,466 inequivalent k-points in r²SCAN, which the program refined. With G₁ and G₂ the perfect crystals' ballistic conductances, the specific resistance is 1/G − (1/G₁ + 1/G₂)/2, a formula that takes the arriving electrons' directions to be randomised. 1 fΩ m² is 10⁻¹⁵ Ω m². In r²SCAN, PBEsol and LAK we left out the program's second self-consistent run, at 300 K and on refined k-points.", "structure_found_by": "The clean boundary is flat, ordered and at 0 K. 10,504 trials on interatomic potentials, ranked by the learned potential PET-MAD, proposed its forms. r²SCAN relaxed the best in a periodic bicrystal, whose boundaries are about 17 Å apart, and this is the lowest that ended soundly, or the simplest that ties with it. It was then set between two perfect crystals at r²SCAN's lattice, which were held at the offset of that bicrystal's grains, and r²SCAN relaxed the 28 Å between them again, in a slab with about 7 Å or more of each.", "tests": "On 15 ordered grain boundaries in 11 conductors, 25 Å of each crystal in the slab changed the resistance by at most 0.5%. Relaxing a region about 10 Å thicker around each of those boundaries changed its resistance by at most 2%. As a second code, SIESTA with TBtrans repeated 200 of our smaller ordered boundaries in PBEsol, on the same structures and by the same formula. Of those, 95 had a guest, and 183 were drawn at random. It gave no result on 2 more. Our DFT code's whole resistance differed from SIESTA's by a median 1.3%, and by at most 20%.", "lab_check": "This method missed its lab check. As a share of what measured polycrystals show for each boundary crossed, which is itself uncertain by up to twofold, the median resistance of clean coincidence boundaries was about 90% in Al, 20% in Cu and 20% in Ni. Against less certain measurements it was about 50% in Au and 80% in Mo. Aluminium's coherent twin resisted 9 times as much as in its one measurement, in each of two programs. Earlier studies by this method missed too, as real boundaries in bulk metals resisted more than the calculated ones.", "doubts": ["Some of these results are doubtful; see the notes after them."], "results": {"r²SCAN": {"specific_resistance_fOhm_m2": 0.103, "conductance_per_fOhm_m2": 1.0, "perfect_crystal's_ballistic_conductance_per_fOhm_m2": 1.12, "percent_of_channels_reflected": 10.3, "program's_estimate_of_the_k_sum's_error_in_the_conductance_percent": 0.2}, "PBEsol": {"specific_resistance_fOhm_m2": 0.104, "conductance_per_fOhm_m2": 0.9985, "perfect_crystal's_ballistic_conductance_per_fOhm_m2": 1.11, "percent_of_channels_reflected": 10.4, "program's_estimate_of_the_k_sum's_error_in_the_conductance_percent": 0.2}, "LAK": {"specific_resistance_fOhm_m2": 0.106, "conductance_per_fOhm_m2": 0.9968, "perfect_crystal's_ballistic_conductance_per_fOhm_m2": 1.11, "percent_of_channels_reflected": 10.6, "program's_estimate_of_the_k_sum's_error_in_the_conductance_percent": 0.3}}, "range_across_methods_as_percent_of_their_mean": 2.7, "resistivity_that_one_such_boundary_across_a_line_every_10_nm_would_add_uOhm_cm": {"r²SCAN": 1.03, "PBEsol": 1.04, "LAK": 1.06}, "the_boundary": {"about": "In r²SCAN, for the clean boundary in the periodic bicrystal. A bond joins atoms within 3.05 Å. An atom is disturbed if its neighbours lie, as a root mean square, over a tenth of the shortest bond from their places in either grain. The grains are distorted even in their middles, so the bicrystal's two boundaries interact. ", "lattice_constants_A": [3.576, 3.576, 3.576], "energy_J_m2": 0.587, "excess_volume_A3_per_A2": 0.03, "repeat's_area_A2": 48.3, "the_boundary's_plane_is": "no mirror or glide plane", "disturbed_atoms_per_nm2": 49.7, "net_bonds_missing_per_nm2": 2.1, "shortest_distances_A": {"bicrystal": {"Cu–Cu": 2.36}, "bulk": {"Cu–Cu": 2.53}}}, "its_electrons": {"method": "r²SCAN", "percent_reflected_at_0.15_eV_below_the_Fermi_level_at_it_and_0.15_eV_above": [9.8, 10, 11], "least_and_most_Bader_charge_e": {"between_the_crystals": {"Cu": [-0.04, 0.05]}, "in_the_lower_crystal": {"Cu": 0.0}}}, "structure": {"repeat_in_the_plane_A": [[2.5284, 0.0, 0.0], [0.0, 19.0888, 0.0]], "lower_crystal": {"fills_the_heights_below_A": 2.357, "vectors_A": [[-2.5284, 0.0, 0.0], [0.0, -19.0888, 0.0], [1.2642, -2.1768, 0.2368]], "atoms_A": [["Cu", 0.632, 0.998, 8.395]]}, "atoms_between_A": [["Cu", 1.896, 17.235, 2.49], ["Cu", 0.632, 15.065, 2.735], ["Cu", 1.896, 12.899, 2.967], ["Cu", 0.632, 10.732, 3.186], ["Cu", 1.896, 8.557, 3.404], ["Cu", 0.632, 6.372, 3.632], ["Cu", 1.896, 4.184, 3.872], ["Cu", 0.632, 1.995, 4.121], ["Cu", 1.896, 18.902, 4.381], ["Cu", 0.632, 16.731, 4.649], ["Cu", 1.896, 14.569, 4.898], ["Cu", 0.632, 12.409, 5.117], ["Cu", 1.896, 10.242, 5.31], ["Cu", 0.632, 8.064, 5.507], ["Cu", 1.896, 5.872, 5.731], ["Cu", 0.632, 3.677, 5.981], ["Cu", 1.896, 1.487, 6.244], ["Cu", 0.632, 18.395, 6.535], ["Cu", 1.896, 16.23, 6.82], ["Cu", 0.632, 14.074, 7.064], ["Cu", 1.896, 11.915, 7.258], ["Cu", 0.632, 9.748, 7.425], ["Cu", 1.896, 7.567, 7.598], ["Cu", 0.632, 5.37, 7.825], ["Cu", 1.896, 3.171, 8.095], ["Cu", 0.632, 0.988, 8.374], ["Cu", 1.896, 17.896, 8.707], ["Cu", 0.632, 15.738, 9.004], ["Cu", 1.896, 13.581, 9.228], ["Cu", 0.632, 11.419, 9.392], ["Cu", 1.896, 9.249, 9.527], ["Cu", 0.632, 7.069, 9.675], ["Cu", 1.896, 4.866, 9.915], ["Cu", 0.632, 2.674, 10.219], ["Cu", 1.896, 0.511, 10.509], ["Cu", 0.632, 17.406, 10.903], ["Cu", 1.896, 15.238, 11.195], ["Cu", 0.632, 13.066, 11.382], ["Cu", 1.896, 10.9, 11.514], ["Cu", 0.632, 8.735, 11.617], ["Cu", 1.896, 6.563, 11.737], ["Cu", 0.632, 4.378, 12.014], ["Cu", 1.896, 2.277, 12.385], ["Cu", 0.632, 0.105, 12.623], ["Cu", 1.896, 16.883, 13.132], ["Cu", 0.632, 14.655, 13.37], ["Cu", 1.896, 12.475, 13.53], ["Cu", 0.632, 10.314, 13.626], ["Cu", 1.896, 8.157, 13.694], ["Cu", 0.632, 5.991, 13.772], ["Cu", 0.632, 3.494, 14.361], ["Cu", 1.896, 1.319, 14.617], ["Cu", 0.632, 18.295, 14.805], ["Cu", 0.632, 15.986, 15.438], ["Cu", 1.896, 13.882, 15.594], ["Cu", 0.632, 11.77, 15.687], ["Cu", 1.896, 5.262, 15.709], ["Cu", 1.896, 9.635, 15.726], ["Cu", 0.632, 7.477, 15.748], ["Cu", 1.896, 2.881, 16.574], ["Cu", 0.632, 0.753, 16.774], ["Cu", 1.896, 17.683, 16.812], ["Cu", 1.896, 15.325, 17.665], ["Cu", 0.632, 4.691, 17.701], ["Cu", 1.896, 6.847, 17.768], ["Cu", 0.632, 13.247, 17.815], ["Cu", 1.896, 11.136, 17.816], ["Cu", 0.632, 9.0, 17.803], ["Cu", 0.632, 17.086, 18.809], ["Cu", 0.632, 2.236, 18.82], ["Cu", 1.896, 0.116, 18.873], ["Cu", 1.896, 4.157, 19.663], ["Cu", 0.632, 6.257, 19.796], ["Cu", 1.896, 8.387, 19.867], ["Cu", 0.632, 10.547, 19.919], ["Cu", 1.896, 12.731, 19.974], ["Cu", 0.632, 14.931, 20.113], ["Cu", 1.896, 17.104, 20.843], ["Cu", 0.632, 0.176, 20.998], ["Cu", 1.896, 2.31, 21.206], ["Cu", 0.632, 4.543, 21.695], ["Cu", 1.896, 6.739, 21.862], ["Cu", 0.632, 8.915, 21.958], ["Cu", 1.896, 11.082, 22.041], ["Cu", 0.632, 13.239, 22.152], ["Cu", 1.896, 15.359, 22.494], ["Cu", 0.632, 17.567, 22.916], ["Cu", 1.896, 0.654, 23.129], ["Cu", 0.632, 2.815, 23.403], ["Cu", 1.896, 5.041, 23.744], ["Cu", 0.632, 7.24, 23.929], ["Cu", 1.896, 9.414, 24.056], ["Cu", 0.632, 11.574, 24.181], ["Cu", 1.896, 13.716, 24.382], ["Cu", 0.632, 15.874, 24.699], ["Cu", 1.896, 18.065, 25.025], ["Cu", 0.632, 1.152, 25.269], ["Cu", 1.896, 3.338, 25.536], ["Cu", 0.632, 5.547, 25.817], ["Cu", 1.896, 7.738, 26.014], ["Cu", 0.632, 9.91, 26.172], ["Cu", 1.896, 12.067, 26.343], ["Cu", 0.632, 14.22, 26.58], ["Cu", 1.896, 16.386, 26.867], ["Cu", 0.632, 18.569, 27.151], ["Cu", 1.896, 1.663, 27.396], ["Cu", 0.632, 3.853, 27.652], ["Cu", 1.896, 6.051, 27.905], ["Cu", 0.632, 8.238, 28.112], ["Cu", 1.896, 10.408, 28.301], ["Cu", 0.632, 12.569, 28.507], ["Cu", 1.896, 14.731, 28.758], ["Cu", 0.632, 16.9, 29.02], ["Cu", 1.896, -0.006, 29.276], ["Cu", 0.632, 2.177, 29.517], ["Cu", 1.896, 4.363, 29.763], ["Cu", 0.632, 6.552, 30.003], ["Cu", 1.896, 8.734, 30.225], ["Cu", 0.632, 10.905, 30.44], ["Cu", 1.896, 13.071, 30.667]], "upper_crystal": {"fills_the_heights_above_A": 30.806, "vectors_A": [[2.5284, 0.0, 0.0], [0.0, 19.0888, 0.0], [-1.2642, 2.1768, 0.2368]], "atoms_A": [["Cu", 1.896, 18.091, 25.005]]}}, "notes_on_the_results": {"doubts": ["Few or none of the search's random starts led straight to this form, so a lower one may well exist."]}, "run_times": ["r²SCAN relaxation between two leads, in our DFT code (180 atoms): 28 s on one H200.", "r²SCAN transmission in our DFT code, in which at least one calculation stopped for want of memory: 1,341 s on 32 vCPUs (Intel Xeon).", "r²SCAN transmission in our DFT code (246 atoms): 627 s on one H100.", "PBEsol transmission in our DFT code (246 atoms): 17,631 s on 32 vCPUs (Intel Xeon).", "LAK transmission in our DFT code, in which at least one calculation stopped for want of memory: 140 s on 32 vCPUs (AMD EPYC).", "LAK transmission in our DFT code (246 atoms): 663 s on one H100."]}